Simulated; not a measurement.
{"formula": "LaPdCd2", "space_group": "Cmcm", "property": "relaxed structure and formation energy", "method": {"name": "r²SCAN", "program": "dft", "known_error": "On alloys and other crystals with few anions or none in our tests, it missed measured formation enthalpies by 0.05 eV per atom and volumes by 1.5% on average. Its competing phases and elements may have used one too. Put on one zero, their energies agreed within 0.13 meV per atom in nine of ten, but about one magnetic run in fifty ended in another state."}, "notes": ["A learned potential took the relaxation's first steps, and DFT finished it. No distortion of lower symmetry was looked for, except any that an order of spins or orbitals brings, so the crystal may be unstable against one.", "The hull is built from a list of measured and predicted phases of these elements, in the same method. Most of those were relaxed by a learned potential and then loosely by DFT, which in a few left the potential's cell as it was.", "In our tests the cohesive energies of 22 transition metals missed by 0.4 eV per atom on average, and a compound carries its elements' errors in proportion.", "The states at the Fermi level are averaged over about 0.1 eV.", "Our list of phases has no other structure of this formula, so none was compared."], "structure": {"cell": {"a": 4.345, "b": 10.132, "c": 8.444}, "sites": [["La", "4c", 0, 0.0635, 0.25], ["Pd", "4c", 0, 0.7807, 0.25], ["Cd", "8f", 0, 0.3537, 0.0492]], "relaxed_in": "r²SCAN", "before_relaxation": {"source": "a calculated one from the Materials Project", "space_group": "Cmcm", "cell": {"a": 4.347, "b": 10.153, "c": 8.437}, "sites": [["La", "4c", 0, 0.0639, 0.25], ["Pd", "4c", 0, 0.7801, 0.25], ["Cd", "8f", 0, 0.3545, 0.0494]]}}, "values": {"formation_energy_eV_per_atom": -0.637, "energy_above_hull_meV_per_atom": 0, "cohesive_energy_eV_per_atom": 3.18, "band_gap_eV": 0.0, "states_at_fermi_level_per_eV_per_atom": 0.41, "unenhanced_sommerfeld_coefficient_mJ_per_K2_per_mol_of_atoms": 0.96, "density_g_per_cm3": 8.4, "volume_Å3_per_atom": 23.23, "magnetic_order": "none", "dimensions_of_bonding": 3, "is_polar": false, "nearest_neighbours_Å": {"Pd–Cd": 2.85, "La–Pd": 2.87}, "neighbours": {"La": "3 Pd (1 at 2.87 and 2 at 3.09 Å) and 10 Cd (2 at 3.39, 4 at 3.44 and 4 at 3.48 Å)", "Pd": "6 Cd (4 at 2.85 and 2 at 2.87 Å) and 3 La (1 at 2.87 and 2 at 3.09 Å)", "Cd": "3 Pd (2 at 2.85 and 1 at 2.87 Å), 4 Cd (1 at 3.08, 2 at 3.13 and 1 at 3.39 Å) and 5 La (1 at 3.39, 2 at 3.44 and 2 at 3.48 Å)"}, "lowest_mixture_of_other_formulas": [{"formula": "LaPdCd", "space_group": "P-62m", "share_of_atoms": 0.605, "formation_energy_eV_per_atom": -0.727, "structure_is_from": "the Materials Project"}, {"formula": "La2Pd3Cd14", "space_group": "R-3m", "share_of_atoms": 0.307, "formation_energy_eV_per_atom": -0.369, "structure_is_from": "our own calculations"}, {"formula": "La13Cd58", "space_group": "P6_3/mmc", "share_of_atoms": 0.088, "formation_energy_eV_per_atom": -0.337, "structure_is_from": "the Materials Project"}], "energy_above_that_mixture_meV_per_atom": -54}, "notes_on_the_results": {"notes": ["The formation energy is relative to double hcp La, fcc Pd (ferromagnetic in r²SCAN, unlike the real metal; the moments lower it by about 10 meV per atom) and hcp Cd.", "The relaxed crystal is itself among the listed phases, one from the Materials Project, and the Materials Project or the COD lists a sample in its space group.", "No lower state came from starting with parallel or opposed spins."]}, "run_times": {"relaxation_and_ground_state": ["r²SCAN single point, 8 runs (8 atoms): from 11 s (160 k-points, light settings) to 28 s (160 k-points, spin-polarised, light settings) on 4 vCPUs (AMD EPYC), summing to 2.6 min.", "r²SCAN single point, 4 runs (16 atoms, spin-polarised, light settings): from 12 s to 22 s (both of those: 96 k-points) on 16 vCPUs (AMD EPYC), summing to 62 s.", "r²SCAN relaxation, 3 runs (8 atoms): from 8 s (240 k-points, 2 steps) to 19 s (480 k-points, 5 steps) on 16 vCPUs (AMD EPYC), summing to 41 s.", "r²SCAN single point with band energies (8 atoms, 240 k-points, bands at 222 k-points): 14 s on 16 vCPUs (AMD EPYC).", "Together these used 42 vCPU-minutes."]}}